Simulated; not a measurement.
{"formula": "NaMnP2O7", "space_group": "P2_1", "property": "band gap", "method": {"name": "HSE06, without phonons or spin–orbit coupling", "program": "dft", "known_error": "In our tests on 44 magnetic insulators of 3d metals, HSE06 missed the measured gap, mostly an edge of absorption, by 0.7 eV on average, and was usually too wide."}, "notes": ["Excitations within a partly filled d shell can absorb light far below this gap.", "Coordinates of k are in the reciprocal axes of the conventional cell.", "The remaining notes are on the crystal's structure and ground state.", "r²SCAN+U can choose the wrong magnetic order, or give one to a crystal that really has none."], "values": {"band_gap_eV": 3.23, "gap_type": "direct", "valence_top_at": "Γ", "conduction_bottom_at": "Γ", "least_direct_gap_eV": 3.23, "sizes_of_the_largest_moments_within_atomic_spheres_μB": {"Mn": 3.37}}, "structure": {"cell": {"a": 4.744, "b": 8.209, "c": 7.227, "beta": 109.67}, "sites": [["Na", "2a", 0.01, 0, 0.2465], ["Mn", "2a", 0.0101, 0.4201, 0.2293], ["P", "2a", 0.4036, 0.2275, 0.0149], ["P", "2a", 0.403, 0.1456, 0.6181], ["O", "2a", 0.2228, 0.3695, 0.0519], ["O", "2a", 0.215, 0.9912, 0.6076], ["O", "2a", 0.2647, 0.6062, 0.3255], ["O", "2a", 0.2633, 0.7377, 0.8661], ["O", "2a", 0.2802, 0.0612, 0.0271], ["O", "2a", 0.2882, 0.2411, 0.4313], ["O", "2a", 0.3652, 0.2632, 0.7866]], "relaxed_in": "r²SCAN+U (U = 1.7 eV on Mn)", "starting_structure": "a calculated one from the Open Quantum Materials Database"}, "ground_state": {"method": "r²SCAN+U", "program": "dft", "energy_above_hull_meV_per_atom": 0, "band_gap_eV": 1.63, "magnetic_order": "ferromagnetic"}, "notes_on_the_results": {"notes": ["Both edges belong to the majority spin.", "The conduction bands are as low at the zone-boundary point k = (0, 0, 0.5), to within 0.01 eV."]}, "run_times": {"this_property": ["HSE06 single point with band energies (22 atoms, 45 k-points, bands at 7 k-points, spin-polarised): 88 s on 16 vCPUs (AMD EPYC)."]}}